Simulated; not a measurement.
{"material": "amorphous SiO₂/largely crystalline HfO₂ with an oxide layer of 50% Mg and 50% Tm, at 3.6×10¹⁴ cations/cm²", "family": "thinner and thicker dipole layers between amorphous silica and largely crystalline hafnia", "design": {"dopant": "Mg", "codopant": "Tm", "share": 50, "cations": 4}, "added_cations_1e14_per_cm2": {"Mg": 1.81, "Tm": 1.81}, "method": "Learned potentials made this structure. NEP89 quenched the two films, and PET-MAD relaxed them, and then, with every mass set to 25 u, melted the middle of the stack at 5000 K, held it at 3200 K for 4.5 ps, cooled it to 1400 K in 9 ps and then to 100 K, and relaxed it. r²SCAN in our DFT code at 500 eV (PAW, Γ point, dipole correction) then relaxed it for up to 12 steps, towards 0.12 eV/Å. Atoms tagged 0 stayed where the potentials put them, and those tagged 2 moved as one body. The undoped stacks' and crystalline oxides' values were calculated beforehand in our DFT code, with the same PAW files. A threshold shift is the vacuum step of a blank, which is the same stack with a layer of HfO₂, less this stack's. The learned potential is poor for open 4f shells, so it melted Lu in place of Tm, and only the DFT relaxation tells the two apart. There Tm is trivalent, with its 4f electrons held in the core, so their levels are left out of the gap. The blank's layer has as many cations as this one. What HSE06 adds to the blank is taken from a blank with eight. No cell was tested for whether bonds still join the silica to the hafnia.", "check_against_measurements": "At this dose the method failed its check. With La, Al and Y, mean shifts from the blank were 0.165 V off, where predicting no shift gives 0.166, though the three came out in the measured order. From the stack with no layer, which wasn't the check's zero, they were 0.05 V off. The measured values were interpolated or scaled from other doses, and the other elements and quantities are unchecked at this one. Measured with Mg alone, in other stacks: −0.2 V (Ritzenthaler et al., ICICDT 2015) and −0.5 V (Sato et al., VLSI Symposium 2008), both at unknown doses. No measured shift was compared for Tm.", "limits": "There is no silicon channel, gate metal or fixed charge, and the layer was put at the interface by hand. The potentials have no explicit long-range electrostatics. PET-MAD's energies favour large dipoles more than r²SCAN's do, so it probably exaggerates differences between layers. The slab's free faces can set its gap. The melt's height is fixed by an assumed volume for each oxide, which the added thickness mostly repeats.", "note": "This is one small glass. Its step scatters from glass to glass by 0.6 to 1.2 V, depending on the layer, so only the mean of many is a prediction. A state's shares are as our DFT code divides it among the atoms, and another division would give other shares.", "caution": "Some of these results are doubtful; see the notes after them.", "zero_of_the_shifts": "The blank only adds HfO₂ to HfO₂, which should shift nothing, yet its vacuum step lies 0.21 ± 0.05 V from that of the stack with no layer, for an unknown cause. So the zero of these shifts is unsure by about that much, and those from the blank were mostly more negative than the measured ones.", "threshold_shift_of_all_cells_V": {"mean": -0.26, "standard_error": 0.084, "cells": 127, "mean_from_the_stack_with_no_layer": -0.047}, "r2SCAN": {"vacuum_step_hafnia_less_silica_eV": -0.341, "slab_gap_eV": 4.023, "highest_filled_state_shares": {"O": 0.96, "Si": 0.0, "Hf": 0.04, "Tm": 0.0, "Mg": 0.0}, "lowest_empty_state_shares": {"O": 0.59, "Si": 0.06, "Hf": 0.32, "Tm": 0.01, "Mg": 0.02}, "threshold_shift_V": -1.579, "largest_force_left_eV_per_angstrom": 0.088, "dopants": {"Mg": {"effective_coordination_number": 4.68, "oxygen_bond_angstrom": 2.068, "share_of_its_oxygens_on_Si": 0.2, "share_of_its_oxygens_on_Hf": 1.0}, "Tm": {"effective_coordination_number": 5.44, "oxygen_bond_angstrom": 2.207, "share_of_its_oxygens_on_Si": 0.25, "share_of_its_oxygens_on_Hf": 0.92}}, "Si_O_Si_bridges": 41, "oxygens_on_one_Si": 14, "O_O_bonds": 0}, "structure_from_the_learned_potentials": {"cell_angstrom": [10.5, 10.5, 28.0], "elements": "O O O O O O O O Si O Si O O O Si O Si O O Si O Si O O Si Si Si O O O Si O O O Si O Si O O O Si O O O O O O O O Si Si Si Si O Si O O O O Si O O Si O Si O Si O O O Si Si Hf O O Hf Hf O O O O Hf O O O O O Hf O Hf O O O O Hf O O Hf O Hf O Hf O O O O O O Hf O O O O Hf Hf Hf O Hf O O Hf O O O Hf O Hf O O O Hf Hf O O Hf O Hf O O O Hf O Hf O Tm O O Mg O O Tm Mg O", "tags": "001010101101101100101000000111100101010101101000101000101111001110101011212122221212212111121121211212122211222212112122112122122122112111121211111111111", "positions_angstrom": [[5.346, 7.885, 5.696], [6.791, 5.822, 6.097], [4.829, 4.55, 15.291], [0.037, 2.566, 6.912], [7.35, 6.305, 12.111], [3.437, 4.273, 8.331], [8.049, 3.635, 12.494], [1.665, 0.792, 5.944], [3.672, 8.998, 11.35], [6.085, 0.696, 10.382], [1.586, 2.216, 6.706], [7.32, 4.732, 10.167], [10.318, 8.58, 11.488], [2.336, 8.826, 7.443], [7.157, 10.271, 9.579], [1.796, 3.684, 10.095], [7.77, 0.373, 6.545], [4.191, 5.452, 6.073], [5.571, 4.401, 12.261], [1.474, 7.513, 7.919], [2.29, 2.882, 14.002], [8.383, 5.905, 6.366], [7.542, 0.557, 8.141], [5.347, 9.317, 7.893], [9.937, 8.491, 6.156], [5.214, 8.133, 9.007], [2.143, 9.734, 6.082], [8.042, 8.844, 12.69], [4.8, 8.915, 12.482], [4.057, 8.047, 10.099], [9.148, 9.724, 11.851], [5.153, 6.782, 8.092], [8.458, 3.424, 8.232], [9.872, 9.694, 17.913], [2.932, 2.97, 9.146], [3.558, 0.023, 10.88], [5.375, 6.476, 6.495], [5.556, 10.144, 14.77], [8.534, 5.994, 7.992], [2.274, 8.387, 11.955], [9.028, 3.075, 6.734], [6.249, 7.644, 14.224], [9.948, 4.899, 9.855], [8.937, 9.77, 6.246], [0.324, 3.69, 12.117], [9.098, 7.178, 5.62], [3.725, 9.862, 5.641], [1.899, 6.135, 7.139], [8.542, 10.222, 10.433], [8.52, 4.809, 9.102], [7.576, 7.394, 13.245], [2.922, 4.879, 6.9], [5.168, 9.394, 6.264], [10.449, 7.977, 7.611], [5.094, 8.826, 14.057], [0.84, 8.941, 5.377], [6.616, 8.683, 9.72], [9.581, 0.589, 12.66], [8.663, 6.719, 14.236], [9.24, 7.506, 15.513], [6.382, 10.398, 5.831], [2.355, 1.893, 8.093], [1.071, 7.617, 11.106], [4.131, 2.369, 9.977], [2.577, 1.825, 15.169], [8.192, 1.866, 6.037], [4.679, 1.241, 11.002], [2.261, 3.598, 6.109], [1.471, 7.449, 9.547], [8.988, 4.465, 5.882], [0.678, 4.58, 10.811], [7.04, 4.728, 11.781], [4.072, 2.26, 22.197], [1.701, 7.175, 18.951], [2.783, 4.013, 22.567], [7.918, 9.177, 18.465], [1.406, 4.012, 21.098], [0.284, 9.262, 20.801], [8.064, 5.755, 20.607], [8.059, 9.257, 20.606], [1.761, 0.413, 15.015], [4.069, 9.26, 22.198], [6.899, 4.02, 18.978], [5.537, 5.761, 20.8], [5.223, 7.51, 22.619], [4.25, 1.001, 17.881], [2.81, 9.26, 20.615], [4.352, 3.52, 13.599], [1.938, 2.276, 16.659], [3.02, 2.325, 18.573], [4.716, 1.815, 12.475], [8.028, 7.509, 22.559], [7.39, 0.592, 18.955], [3.16, 5.135, 13.441], [1.406, 7.513, 21.099], [9.33, 4.191, 18.243], [2.778, 0.51, 22.569], [2.961, 5.553, 18.451], [10.177, 8.724, 14.959], [4.074, 5.76, 22.195], [1.548, 0.789, 18.87], [6.658, 4.012, 21.092], [8.143, 8.177, 16.483], [10.469, 7.513, 22.623], [5.225, 4.011, 22.62], [2.78, 7.513, 22.571], [2.083, 5.19, 16.588], [4.194, 3.944, 18.267], [9.317, 9.26, 22.19], [2.814, 5.764, 20.614], [0.287, 2.263, 20.801], [5.533, 9.262, 20.802], [1.653, 9.004, 16.725], [9.319, 2.261, 22.191], [5.58, 0.756, 16.501], [1.653, 8.743, 14.775], [5.22, 0.512, 22.622], [0.717, 0.469, 17.157], [8.027, 0.513, 22.555], [10.467, 0.511, 22.619], [3.363, 6.026, 15.269], [9.768, 1.851, 17.22], [8.03, 4.014, 22.568], [6.731, 7.484, 18.894], [6.65, 0.512, 21.09], [8.061, 2.269, 20.607], [0.312, 7.841, 17.823], [0.29, 5.763, 20.806], [10.472, 4.01, 22.621], [1.628, 3.976, 18.901], [1.404, 0.512, 21.097], [9.319, 5.759, 22.193], [6.793, 2.334, 16.83], [7.017, 5.653, 16.875], [6.653, 7.512, 21.089], [3.8, 8.145, 14.818], [8.118, 2.422, 18.409], [6.218, 9.543, 17.316], [4.189, 1.852, 15.261], [2.812, 2.258, 20.615], [8.115, 5.754, 18.511], [5.534, 2.262, 20.802], [9.552, 2.611, 13.15], [10.067, 6.468, 16.5], [0.308, 3.906, 16.814], [4.148, 6.605, 17.162], [0.998, 6.03, 11.578], [5.775, 4.128, 17.048], [1.549, 6.798, 14.532], [9.255, 7.432, 18.94], [6.023, 7.493, 16.74], [1.224, 4.764, 13.655], [10.218, 3.583, 14.714]]}, "structure_after_r2SCAN": {"cell_angstrom": [10.5, 10.5, 28.0], "elements": "O O O O O O O O Si O Si O O O Si O Si O O Si O Si O O Si Si Si O O O Si O O O Si O Si O O O Si O O O O O O O O Si Si Si Si O Si O O O O Si O O Si O Si O Si O O O Si Si Hf O O Hf Hf O O O O Hf O O O O O Hf O Hf O O O O Hf O O Hf O Hf O Hf O O O O O O Hf O O O O Hf Hf Hf O Hf O O Hf O O O Hf O Hf O O O Hf Hf O O Hf O Hf O O O Hf O Hf O Tm O O Mg O O Tm Mg O", "tags": "001010101101101100101000000111100101010101101000101000101111001110101011212122221212212111121121211212122211222212112122112122122122112111121211111111111", "positions_angstrom": [[5.346, 7.885, 5.696], [6.791, 5.822, 6.097], [5.102, 4.317, 15.289], [0.037, 2.566, 6.912], [7.512, 6.19, 12.04], [3.437, 4.273, 8.331], [8.188, 3.546, 12.414], [1.665, 0.792, 5.944], [3.734, 8.904, 11.407], [6.063, 0.645, 10.286], [1.586, 2.216, 6.706], [7.288, 4.664, 10.116], [10.388, 8.549, 11.401], [2.336, 8.826, 7.443], [7.177, 10.229, 9.559], [1.75, 3.673, 10.03], [7.77, 0.373, 6.545], [4.191, 5.452, 6.073], [5.702, 4.269, 12.286], [1.474, 7.513, 7.919], [2.506, 2.583, 14.06], [8.383, 5.905, 6.366], [7.542, 0.557, 8.141], [5.347, 9.317, 7.893], [9.937, 8.491, 6.156], [5.214, 8.133, 9.007], [2.143, 9.734, 6.082], [8.176, 8.705, 12.69], [4.887, 8.718, 12.497], [4.074, 8.015, 10.102], [9.208, 9.638, 11.823], [5.153, 6.782, 8.092], [8.458, 3.424, 8.232], [10.193, 9.274, 17.929], [2.932, 2.97, 9.146], [3.59, -0.066, 10.966], [5.375, 6.476, 6.495], [5.783, 9.885, 14.72], [8.534, 5.994, 7.992], [2.329, 8.287, 12.005], [9.028, 3.075, 6.734], [6.458, 7.398, 14.188], [9.907, 4.876, 9.928], [8.937, 9.77, 6.246], [0.444, 3.619, 12.143], [9.098, 7.178, 5.62], [3.725, 9.862, 5.641], [1.899, 6.135, 7.139], [8.542, 10.173, 10.441], [8.52, 4.809, 9.102], [7.786, 7.221, 13.214], [2.922, 4.879, 6.9], [5.168, 9.394, 6.264], [10.449, 7.977, 7.611], [5.288, 8.559, 14.049], [0.84, 8.941, 5.377], [6.64, 8.642, 9.689], [9.661, 0.487, 12.637], [8.892, 6.49, 14.139], [9.525, 7.193, 15.445], [6.382, 10.398, 5.831], [2.355, 1.893, 8.093], [1.129, 7.567, 11.091], [4.061, 2.321, 10.044], [2.881, 1.486, 15.166], [8.192, 1.866, 6.037], [4.7, 1.161, 10.987], [2.261, 3.598, 6.109], [1.527, 7.439, 9.531], [8.988, 4.465, 5.882], [0.683, 4.551, 10.834], [7.136, 4.627, 11.744], [4.427, 1.817, 22.183], [1.999, 6.743, 18.932], [3.138, 3.57, 22.553], [8.24, 8.765, 18.439], [1.762, 3.569, 21.083], [0.64, 8.819, 20.787], [8.419, 5.312, 20.593], [8.414, 8.814, 20.592], [2.132, 0.047, 14.964], [4.424, 8.817, 22.184], [7.209, 3.588, 18.962], [5.893, 5.318, 20.785], [5.578, 7.067, 22.604], [4.527, 0.563, 17.842], [3.166, 8.817, 20.601], [4.564, 3.299, 13.63], [2.23, 1.871, 16.667], [3.336, 1.908, 18.562], [4.901, 1.646, 12.471], [8.384, 7.066, 22.545], [7.705, 0.173, 18.939], [3.336, 4.844, 13.464], [1.761, 7.07, 21.085], [9.624, 3.791, 18.229], [3.133, 0.067, 22.555], [3.261, 5.135, 18.442], [10.422, 8.439, 14.87], [4.43, 5.317, 22.181], [1.874, 0.356, 18.862], [7.013, 3.569, 21.078], [8.434, 7.808, 16.452], [10.824, 7.07, 22.608], [5.58, 3.568, 22.606], [3.136, 7.07, 22.556], [2.337, 4.822, 16.579], [4.5, 3.53, 18.229], [9.672, 8.817, 22.176], [3.169, 5.321, 20.6], [0.642, 1.82, 20.787], [5.888, 8.819, 20.788], [1.898, 8.616, 16.667], [9.674, 1.818, 22.177], [5.884, 0.383, 16.492], [1.891, 8.438, 14.698], [5.576, 0.068, 22.608], [1.03, 0.049, 17.165], [8.382, 0.07, 22.541], [10.822, 0.068, 22.605], [3.584, 5.742, 15.294], [10.079, 1.441, 17.226], [8.385, 3.571, 22.554], [7.039, 7.072, 18.86], [7.005, 0.069, 21.076], [8.416, 1.826, 20.593], [0.62, 7.413, 17.79], [0.645, 5.32, 20.792], [10.827, 3.567, 22.607], [1.942, 3.544, 18.88], [1.759, 0.069, 21.083], [9.674, 5.316, 22.179], [7.106, 1.944, 16.81], [7.305, 5.256, 16.851], [7.008, 7.069, 21.075], [4.043, 7.845, 14.84], [8.431, 2.003, 18.399], [6.545, 9.171, 17.257], [4.49, 1.605, 15.277], [3.168, 1.815, 20.601], [8.39, 5.334, 18.498], [5.89, 1.819, 20.788], [9.647, 2.49, 13.116], [10.369, 6.131, 16.381], [0.602, 3.478, 16.822], [4.4, 6.245, 17.176], [1.053, 5.996, 11.545], [6.072, 3.729, 17.004], [1.793, 6.492, 14.526], [9.563, 6.987, 18.885], [6.299, 7.103, 16.728], [1.434, 4.442, 13.751], [10.386, 3.288, 14.722]]}, "notes_on_the_results": {"known_limit": "Where our DFT code holds a lanthanide's 4f shell in the core, it uses pslibrary's PAW files with an added f projector. That projector was set by agreement with VASP, so a repeat in VASP isn't wholly independent. "}, "run_times": ["melt and quench of 2 cells with the learned potential PET-MAD, 64 runs (153 atoms): 1,889 to 3,567 s each on 4 vCPUs (AMD EPYC, Intel Xeon).", "r²SCAN relaxation in our DFT code, 128 runs (153 atoms): 100 to 646 s each on 16 vCPUs (AMD EPYC, Intel Xeon).", "HSE06 single point in our DFT code, 4 runs (153 atoms): 414 to 759 s each on 16 vCPUs (AMD EPYC)."]}